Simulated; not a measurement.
{"formula": "FrBiHgTe3", "space_group": "Cmcm", "property": "electric field gradients and quadrupole couplings", "method": {"name": "r²SCAN+rVV10", "program": "dft", "known_error": "These runs use's own PAW data, which differ from the ground state's."}, "notes": ["Spin–orbit coupling is left out, which can move the gradients at and beside Bi, Hg and Te. In our tests it moved some heavy elements' by next to nothing, and Bi's in Bi₂Se₃ by over half.", "We haven't compared a gradient at Fr and Hg with measurement, so the known error doesn't cover it.", "The remaining notes are on the crystal's structure and ground state.", "Nearly all the compounds of Fr from which the hull is built are copies of like elements' compounds, so a missing competing phase is likelier than usual.", "The ground state's two gaps alone don't show whether spin–orbit coupling has inverted the bands.", "Without spin–orbit coupling, the gap in r²SCAN+rVV10 of a compound of Pb, Bi or Po can be far wider than the real one, as it is in PbTe and Bi₂Te₃.", "With spin–orbit coupling a gap in r²SCAN+rVV10 is usually too narrow, unless the bands are inverted, so it needn't be nearer the real one than the gap without."], "caution": "Some of these results are doubtful; see the notes after them.", "structure": {"cell": {"a": 4.581, "b": 16.773, "c": 11.904}, "sites": [["Fr", "4c", 0, 0.2516, 0.25], ["Bi", "4a", 0, 0, 0], ["Hg", "4c", 0, 0.5493, 0.25], ["Te", "4c", 0, 0.9403, 0.25], ["Te", "8f", 0, 0.3733, 0.5404]], "relaxed_in": "r²SCAN+rVV10", "starting_structure": "a guess, made by putting other elements into another crystal's structure, with its cell estimated from like compounds, by learned potentials and a fit to DFT's volumes"}, "values": {"sites": {"Fr": {"Vzz_1e21_V_per_m2": 9.8, "asymmetry": 0.03}, "Bi": {"Vzz_1e21_V_per_m2": 12.8, "asymmetry": 0.16, "Vzz_axis": "along c", "isotope": "209Bi", "quadrupole_coupling_size_MHz": 131, "highest_NQR_line_MHz": 21.7}, "Hg": {"Vzz_1e21_V_per_m2": -12.7, "asymmetry": 0.62, "isotope": "201Hg", "quadrupole_coupling_size_MHz": 118, "highest_NQR_line_MHz": 62.9}, "Te1": {"Vzz_1e21_V_per_m2": 17.1, "asymmetry": 0.35}, "Te2": {"Vzz_1e21_V_per_m2": 14.4, "asymmetry": 0.84}}}, "ground_state": {"method": "r²SCAN+rVV10", "program": "dft", "energy_above_hull_meV_per_atom": 0, "magnetic_order": "none"}, "notes_on_the_results": {"notes": ["The gradients are for atoms at rest. Vzz is the tensor's principal value of largest size. A coupling is the size of eQVzz/h, for the isotope's tabulated quadrupole moment Q (Stone, IAEA, INDC(NDS)-0833, 2021, and for Bi arXiv:2503.19488). A site's number counts its element's sites in the structure's order.", "By Löwdin's projections in the DFT code, Bi's p orbital along the axis of Vzz holds 0.82 electrons, and the two across it 0.85 each on average. These counts move charge from anions to cations, so they compare only between sites with like neighbours, and to about 0.03 electron. In our tests an imbalance of under 0.2 electron followed the gradient poorly.", "Where the asymmetry is near 1, Vzz's sign and axis say little."]}, "run_times": {"this_property": ["r²SCAN+rVV10 single point with electric field gradients (12 atoms, 96 k-points): 58 s on 4 vCPUs (Intel Xeon).", "r²SCAN+rVV10 single point (12 atoms, 96 k-points): 87 s on 4 vCPUs (Intel Xeon).", "Together these used 9.7 vCPU-minutes."]}}